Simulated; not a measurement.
{"formula": "VCoB", "space_group": "Pmma", "property": "a calculation that gave no result", "of": {"calculation": "magnetocrystalline anisotropy", "settings": {"functional": "r2SCAN", "self-consistent": false}}, "method": {"name": "magnetocrystalline anisotropy, for the crystal as relaxed in r²SCAN", "program": "dft"}, "notes": ["The remaining notes are on the crystal's structure and ground state.", "r²SCAN puts the magnetic metals Cr, Fe and Co too low in energy beside many of their compounds, so one that has been made can seem unstable, most of all where that element is among its competing phases.", "r²SCAN can give a metal moments that are too large, or that the real one lacks, and can choose the wrong order."], "structure": {"cell": {"a": 9.975, "b": 2.94, "c": 5.797}, "sites": [["V", "2e", 0.25, 0, 0.1438], ["V", "4i", 0.0455, 0, 0.7697], ["Co", "2f", 0.25, 0.5, 0.8024], ["Co", "4j", 0.1225, 0.5, 0.426], ["B", "2e", 0.25, 0, 0.5494], ["B", "4j", 0.0854, 0.5, 0.0515]], "relaxed_in": "r²SCAN", "starting_structure": "a calculated one from the Alexandria database"}, "ground_state": {"method": "r²SCAN", "program": "dft", "energy_above_hull_meV_per_atom": 57, "magnetic_order": "ferromagnetic"}, "notes_on_the_results": {"notes": ["The anisotropy is not settled, since spin–orbit coupling cants the spins or mixes the levels too strongly for second variation to hold. Second variation gives K = 362.45 MJ/m³, which isn't given as a value. Spin–orbit coupling is added to the collinear state by second variation. In r²SCAN the spin moments within atomic spheres are V1 0.39, V2 0.36, Co1 1.16, Co2 1.18, B2 −0.03 μB. The net spin moment gives μ₀M = 0.63 T. The magnetic atoms are taken to be those of Co1 and Co2. The finest k-mesh has 6,912 points, with 101 empty bands and a smearing of 0.1 eV."]}, "run_times": {"this_calculation": ["r²SCAN single point with force-theorem magnetic anisotropy, 3 runs (18 atoms, 256 k-points, spin-polarised): from 71 s to 24 min (6,912-point k-mesh for the non-self-consistent bands) on 16 vCPUs, summing to 29 min.", "pymatgen, Ewald sums of magnetic dipoles: 1 s on 4 vCPUs (Intel Xeon).", "Together these used 7.8 vCPU-hours."]}}